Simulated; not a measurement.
{"formula": "Ca4TiN4", "space_group": "P-1", "property": "point defect", "of": {"defect": "Sm on Ca's site", "site": ["Ca", "2i", 0.2706, 0.5191, 0.9274]}, "method": {"name": "HSE06 supercell at one k-point, with the atoms held where r²SCAN left them after a search in PBEsol, and corrected for its size, with the 4f electrons of Sm held in the core, as many as Sm³⁺ has", "program": "VASP 6.6.1, with our DFT code for the band gap and the permittivities, and pydefect 0.10.1 for the correction", "known_error": "This sort of defect wasn't checked systematically, but donors' levels deeper than 0.1 eV were 0.3 eV from measured ones on average, and anion vacancies' 0.5 eV; any level at which the 4f shell of Sm gains or loses an electron is missing, and so is any charge that needs one."}, "notes": ["Only the nearest neighbours are listed, so longer bonds may be left out.", "The remaining notes are on the crystal's structure and ground state.", "The gap in r²SCAN is typically 20 to 30% too narrow, by our tests."], "caution": "Some of these results are doubtful; see the notes after them.", "structure": {"cell": {"a": 5.972, "b": 6.009, "c": 8.957, "alpha": 71.69, "beta": 79.55, "gamma": 67.97}, "sites": [["Ca", "2i", 0.2287, 0.4204, 0.3231], ["Ca", "2i", 0.2358, 0.9543, 0.1063], ["Ca", "2i", 0.2611, 0.7703, 0.5189], ["Ca", "2i", 0.2706, 0.5191, 0.9274], ["Ti", "2i", 0.284, 0.1523, 0.7435], ["N", "2i", 0.0294, 0.2916, 0.8898], ["N", "2i", 0.1186, 0.1674, 0.5718], ["N", "2i", 0.482, 0.3649, 0.696], ["N", "2i", 0.487, 0.824, 0.8639]], "relaxed_in": "r²SCAN", "starting_structure": "a measured one from the Crystallography Open Database"}, "values": {"host_band_gap_eV": 2.48, "stable_charges": [1, 0], "transition_levels": [{"charges": "+1/0", "above_valence_band_eV": 2.39, "below_conduction_band_eV": 0.09}]}, "ground_state": {"method": "r²SCAN", "program": "our DFT code", "energy_above_hull_meV_per_atom": 0, "magnetic_order": "none"}, "notes_on_the_results": {"notes": ["Charges from +1 to −1 were calculated, in a supercell of 54 atoms whose images lie 9.8 Å apart. There, at one mean-value k-point, away from Γ, VASP relaxed twelve defect structures with PBEsol, and then, with r²SCAN, the best at each charge that the defect held. A relaxation stops, often at its first step in the second functional, once it is predicted to gain under 4 meV more in the first or 8 meV in the second, and that gain is counted. One that runs out of steps may have up to 50 meV left. The size correction (after Kumagai and Oba) uses a static permittivity of 14.0 to 18.1 by axis. Of three sites it is on the one that is lowest at a charge of +1, by 0.10 and 0.10 eV in PBEsol. Its other charges were started only there, and on another site its levels may differ. Of the four sites that Ca has, only three were calculated.", "VASP then ran HSE06 on two of the defect's structures and on the perfect cell, with the atoms held. Those are the states that were stable in r²SCAN or might become so, and the hybrid hasn't tested any other charge. The valence-band top is the perfect cell's highest level, moved by r²SCAN's step from its k-point to the true top, and the gap of 2.5 eV is HSE06's by our DFT code.", "As the Fermi level rises through the gap, the defect's charge goes from +1 to 0. (+1/0) lies 2.39 eV above the valence-band top and 0.09 eV below the conduction-band bottom. No negative state was found to be stable in the gap.", "Counting from the valence-band top, the study from r²SCAN's energies, in the same gap, has (+1/0) at 2.33 eV.", "At a charge of +1, it has 5 N at 2.34 to 2.46 Å, where Ca had 5 N at 2.40 to 2.49 Å. At a charge of 0, with one unpaired electron and 63% of the atoms' spin on one Sm and three Ca, it has 5 N at 2.40 to 2.47 Å, where Ca had 5 N at 2.40 to 2.49 Å.", "The 4f electrons of Sm are held in the core, so any band edge, level or trapping that they would bring is left out. At a charge of −1 the extra electrons spread widely from each of the search's usual starting structures that settled in PBEsol, whose conduction band lies too low. So four distorted starting structures were relaxed again at a k-point where that band lies 0.13 eV higher. None gave a settled structure with those electrons localised in the gap. A DX centre isn't ruled out.", "HSE06 often makes so wide a gap too narrow, by a few tenths of an eV or, in the widest, by over 2 eV, so levels may lie further from one edge or both than is given, and one just inside the true gap may be missed."]}, "run_times": {"this_property": ["Our DFT code, r²SCAN single point (18 atoms, 32 k-points): 10 s on 4 vCPUs (AMD EPYC).", "Our DFT code, HSE06 single point (18 atoms, 32 k-points): 2.0 min on 16 vCPUs (AMD EPYC).", "Our DFT code, r²SCAN single point with band energies (18 atoms, 75 k-points, bands at 4 k-points): 7 s on 16 vCPUs (AMD EPYC).", "Our DFT code, r²SCAN DFPT Γ-point phonons, permittivity and Born charges with their ground state (18 atoms, 60 k-points, further k-points of its own for the field's response): 84 s on 16 vCPUs (AMD EPYC).", "pydefect, finite-size charge corrections, 16 runs: 1 to 3 s each on 4 vCPUs, summing to 31 s.", "Its runs, timed or not, include those on the perfect crystal, and the semilocal search for the defect's structures."]}}